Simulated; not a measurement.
{"what": "Modifying a surface, as before an etch: OH replaced by F, on Si(100)-(2×1), with one OH and one H on each dimer, and every OH on the same side of the row", "coverage": "4 exchanges in the cell, which is 3.4 per nm², or 1/2 for each (1×1) cell of the unreconstructed face", "series": "The coverage changes, through 1, 2, 3 and 4 in the cell.", "method": "Plane-wave PAW DFT in our DFT code, with a smooth cutoff centred on 570 eV, a Γ-centred 3×3 mesh, a dipole correction, and Gaussian smearing of 0.02 eV, extrapolated to zero. Slabs and gases were relaxed in r²SCAN+rVV10. RPBE, rev-vdW-DF2 and HSE06 are single points on the r²SCAN+rVV10 structures and lattice, and of those only rev-vdW-DF2 has dispersion. The cell keeps the untreated lattice, so a modified layer can be strained. Energies have no zero-point, thermal or spin–orbit terms, and none is a barrier. Each slab's energy had a search for lower electronic states, spin-polarised ones included (a lighter one in HSE06). Each gas is the lowest of a few shapes, in each functional's own lowest spin, which needn't be the measured ground state.", "starting_surface": "H₂₄O₄Si₅₆, over 118.2 Å². The slab was cut from the bulk crystal, with 7 atomic layers and an H-capped back. The lowest 2 layers and their H are held. The best arrangements from annealing with the learned potential PET-MAD-S were at most 0.01 eV lower in DFT.", "search": "Basin hopping with short anneals, on the learned potentials PET-MAD-XS and PET-MAD-S (1.6), which have no spin, tried 6,954 structures, with the added atoms on the surface, in its bonds and beneath it. The lowest structures on like materials, from other starting surfaces and with other added elements were also tried here, first on a learned potential. The surface's own atoms could move, but none was added or lost beyond the exchange, which fixes only the net composition. A structure didn't count if a molecule had come off (but for a hydride that hydrogen bonds hold), if two like added atoms had bonded, if one lay among the held atoms, or if it stood over 6 Å above the starting top. Nor did one in which another OH had come apart, though that can be downhill by itself. DFT calculated 7 of them and relaxed 5, with PET-MAD-S choosing the optimiser's steps. The lowest in this cell needn't be the real surface's form, nor one that it can reach.", "known_errors": "This kind's check against measurements passed for structures, and missed for energies and levels. In r²SCAN+rVV10, 25 bond lengths of adatoms on metals, Si and Ge were off by a mean 1.3% (0.03 Å), and the commonest site was right in all 30 layers, though for I on Ni(100) the lowest structure was a rebuilt one, and not the measured overlayer. It overbound H, O, Cl and I on metals by a mean 12% of the bond to the free atom (0.41 eV in 14 cases, against a mark of 8%), and by 28% in the four with a halogen. On those 14, rev-vdW-DF2 erred by 12% and RPBE by 5%. They take the lowest calculated coverage, which can be below the measured one. In r²SCAN+rVV10, eight changes of a work function, ionisation energy or electron affinity were off by a mean 38% (0.51 eV, against a mark of 25%), and 11 of 12 measured signs were right. The largest error was 87% (2.6 eV), for O on diamond, where the search found a rebuilt layer that the real surface needn't have. No binding energy was checked on a semiconductor. Against nine measured enthalpies of reactions among main-group gases, the bare electronic energies were off by a mean 2% (0.16 eV) in r²SCAN+rVV10, 8% in RPBE, 5% in rev-vdW-DF2 and 2% in HSE06. Against four of tungsten's fluorides, which also lack spin–orbit coupling, r²SCAN+rVV10 overbound by a mean 7% (0.9 eV). Removal energies haven't been checked against measurements, and aren't etch rates. They can jump by several eV between coverages, with how well the hole heals. Of about 1,600 whose remaining atoms another calculation also reached, a fifth were over 10% lower with the rest in its lowest known form. RPBE's removal energies can be far below the others'. In one test each on Si, TiN and HfO₂, relaxing the slabs in RPBE at its own volume raised them by 1, 5 and 19% (up to 0.65 eV), which closed under a fifth of that difference. A second search, twice as hard and from another seed, ended over 0.05 eV a cell above or below the first in 3 of 78 plain overlayers, and in 33 of 76 rebuilt layers. Those 33 differed by a median 3% of the mean reaction energy (0.04 eV), and four by over 10%. On the same structures and one k-point, VASP differed from our DFT code by a mean 0.7% in both 173 reaction energies (0.01 eV) and 100 removal energies (0.03 eV).", "lowest_structure_in_r²SCAN+rVV10": "The added atoms lie on the surface, and break none of its back bonds.", "reaction_energies_eV (negative is downhill)": [{"reaction": "OH(surface) + HF(g) → F(surface) + H₂O(g)", "mean_from_the_starting_surface": {"r²SCAN+rVV10": -0.36, "RPBE": -0.4, "rev-vdW-DF2": -0.34, "HSE06": -0.37}, "methods_on_its_sign": "they agree", "mean_from_3_to_4_in_the_cell": {"r²SCAN+rVV10": -0.38, "RPBE": -0.42, "rev-vdW-DF2": -0.35, "HSE06": -0.38}}, {"reaction": "OH(surface) + 1/2 F₂(g) → F(surface) + 1/2 O₂(g) + 1/2 H₂(g)", "mean_from_the_starting_surface": {"r²SCAN+rVV10": -0.69, "RPBE": -0.74, "rev-vdW-DF2": -0.62, "HSE06": -0.66}, "methods_on_its_sign": "they agree"}], "taking_off_an_atom": {"about": "The energy to take one atom of the surface into the gas, alone or with ligands from within 5 Å. PET-MAD-S ranked up to 12 unlike atoms that have enough within that reach, mostly with only their own and the nearest others, and DFT relaxed what the easiest of those left behind. That had no further search, so each value is an upper bound on its reaction's energy in this cell. A lone atom was taken from a modified site. Bonds and moves are net changes, since a like atom can drop into the hole. Only these products were tried.", "from_this_surface": [{"leaves_as": "SiF(g)", "its_unpaired_electrons_in_r²SCAN+rVV10": 1, "energy_eV": {"r²SCAN+rVV10": 6.25, "RPBE": 5.31, "rev-vdW-DF2": 5.75, "HSE06": 6.15}, "methods_on_the_sign": "they agree", "bonds_cut": {"Si–Si": 3}, "its_ligands": "It had 1 of its 1 ligand already. For this product no atom was tried with its neighbours' ligands, which could cost less.", "atoms_tried": 1, "largest_move_of_the_rest_Å": 1.01}, {"leaves_as": "SiF₂(g)", "its_unpaired_electrons_in_r²SCAN+rVV10": 0, "energy_eV": {"r²SCAN+rVV10": 5.36, "RPBE": 4.3, "rev-vdW-DF2": 4.63, "HSE06": 5.12}, "methods_on_the_sign": "they agree", "bonds_cut": {"Si–Si": 3, "Si–H": 1, "Si–F": 2}, "net_bonds_gained_by_the_rest": {"Si–H": 1}, "its_ligands": "It had none of its 2 ligands, and took 2 from other atoms.", "atoms_tried": 3, "largest_move_of_the_rest_Å": 1.92}, {"leaves_as": "SiF₄(g)", "its_unpaired_electrons_in_r²SCAN+rVV10": 0, "energy_eV": {"r²SCAN+rVV10": 5.02, "RPBE": 4.36, "rev-vdW-DF2": 4.79, "HSE06": 4.97}, "methods_on_the_sign": "they agree", "bonds_cut": {"Si–Si": 3, "Si–H": 1, "Si–F": 4}, "net_bonds_gained_by_the_rest": {"Si–H": 1}, "its_ligands": "It had none of its 4 ligands, and took 4 from other atoms.", "atoms_tried": 1, "largest_move_of_the_rest_Å": 1.93}], "from_the_starting_surface": [{"leaves_as": "SiH(g)", "its_unpaired_electrons_in_r²SCAN+rVV10": 1, "energy_eV": {"r²SCAN+rVV10": 6.89, "RPBE": 5.98, "rev-vdW-DF2": 6.42, "HSE06": 6.82}, "methods_on_the_sign": "they agree", "bonds_cut": {"Si–Si": 3}, "its_ligands": "It had 1 of its 1 ligand already. For this product no atom was tried with its neighbours' ligands, which could cost less.", "atoms_tried": 1, "largest_move_of_the_rest_Å": 0.81}]}, "the_modified_layer": {"about": "All in r²SCAN+rVV10, as means over each group. For the surface's own atoms, two numbers are the values before and after the modification. Bonds are judged by distance. A back bond joins two of the starting surface's atoms, other than H and terminal groups, and counts as broken once it's 25% longer or another atom has gone into it. ICOHP (more negative for a stronger covalent bond, and not a bond energy) and the bond order ICOBI come from our DFT code's own, still provisional projection, and compare only between bonds of the same elements. Bader's charges are left out where their basins are in doubt. Löwdin's depend on the projection, and show only trends.", "added_atoms": [{"atoms": "4 F, bonded to 1 Si", "height_over_those_Å": 1.5, "Bader_charge_e": -0.88, "Löwdin_charge_e": -0.47, "F–Si": {"length_Å": 1.609, "ICOHP_eV": -8.02, "ICOBI": 0.65}}], "lowest_and_highest_added_atom_over_the_starting_top_Å": [-0.55, -0.55], "mean_distance_to_the_nearest_like_added_atom_Å": {"F": 5.23}, "the_surface's_atoms": [{"atoms": "4 Si, bonded to 1 F of the added atoms", "rise_Å": -0.02, "Bader_charge_e": [0.78, 0.83], "change_of_Löwdin_charge_e": 0.35, "back_bonds_an_atom": {"before": 3.0, "kept": 3.0}, "kept_back_bonds": {"to": "Si", "length_Å": [2.378, 2.375], "ICOHP_eV": [-5.38, -5.48], "ICOBI": [0.899, 0.894]}}], "broken_back_bonds_in_the_cell": 0}, "levels_eV": {"about": "The edges are the highest filled and lowest empty levels on the mesh, from the vacuum over the top face. The whole slab's are often states of its untreated back. They are a thin slab's, which may be surface states, and aren't the bulk's ionisation energy or electron affinity.", "edges": {"r²SCAN+rVV10": {"before": {"whole_slab": [-4.9, -3.56]}, "after": {"whole_slab": [-5.95, -4.61]}}, "HSE06": {"before": {"whole_slab": [-5.19, -3.41]}, "after": {"whole_slab": [-6.25, -4.47]}}}, "rise_of_the_vacuum_level_over_the_held_atoms'_potential": {"r²SCAN+rVV10": 1.05, "RPBE": 1.02, "rev-vdW-DF2": 1.01, "HSE06": 1.06}}, "other_structures": {"others_that_r²SCAN+rVV10_relaxed_to_within_0.01_to_0.2_eV_a_cell": 3}, "structure": {"about": "Relaxed in r²SCAN+rVV10, in Cartesian Å, and without its 56 deepest atoms.", "cell": [[10.872, 0.0, 0.0], [0.0, 10.872, 0.0], [0.0, 0.0, 30.0]], "added": ["F 5.54 8.05 12.43", "F 0.10 2.62 12.42", "F 10.77 8.26 12.42", "F 5.33 2.82 12.42"], "others": ["H 8.29 10.74 12.35", "H 2.85 5.30 12.35", "H 2.58 0.14 12.35", "H 8.02 5.57 12.35", "Si 2.22 0.50 10.95", "Si 7.65 5.94 10.95", "Si 8.65 10.37 10.95", "Si 3.22 4.94 10.95", "Si 5.95 7.64 10.92", "Si 0.51 2.21 10.92", "Si 4.92 3.23 10.92", "Si 10.36 8.67 10.92", "Si 4.14 6.72 9.73", "Si 9.58 1.29 9.73", "Si 4.00 1.42 9.73", "Si 9.44 6.86 9.73", "Si 6.87 9.45 9.73", "Si 1.43 4.01 9.73", "Si 6.73 4.15 9.73", "Si 1.30 9.59 9.73"]}, "run_times": ["r²SCAN+rVV10 relaxation of the starting surface in our DFT code, with other functionals' single points (84 atoms): 298 s on 16 vCPUs (AMD EPYC).", "r²SCAN+rVV10 relaxations of a gas in our DFT code, with other functionals' single points, 9 runs (2 to 5 atoms): 29 to 1,851 s each on 8 vCPUs (AMD EPYC).", "r²SCAN+rVV10 relaxations with the treatment undone, in our DFT code (84 atoms): 302 s on 16 vCPUs (AMD EPYC).", "r²SCAN+rVV10 relaxations of the surfaces that products leave behind, in our DFT code, with other functionals' single points, 2 runs (77 to 82 atoms): 1,045 to 2,803 s each on 16 vCPUs (AMD EPYC).", "HSE06 single points in our DFT code, from r²SCAN+rVV10's states (84 atoms): 50 s on one H100.", "basin hopping on the learned potentials PET-MAD-XS and PET-MAD-S (1.6), 2 runs (80 atoms): 751 to 964 s each on 16 vCPUs (AMD EPYC).", "r²SCAN+rVV10 relaxations of a coverage's candidates in our DFT code, with other functionals' single points (80 atoms): 581 s on 16 vCPUs (AMD EPYC).", "relaxations with a learned potential, and not DFT, 2 runs (80 atoms): 1 s each on one shared H100.", "HSE06 single points in our DFT code, from r²SCAN+rVV10's states (80 atoms): 75 s on one H200."]}